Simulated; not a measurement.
{"formula": "Sc2SiC", "space_group": "C2/c", "property": "Bader charges", "method": {"name": "r²SCAN, with Bader's analysis of the density", "program": "our DFT code", "known_error": "In our tests on over 100 crystals, our DFT code's and VASP's mean charges of an element differed by 0.01 e in the median, and by about 0.3 e at most, in perchlorates, where our DFT code's match a calculation with all the electrons."}, "notes": ["A Bader charge is not an oxidation state: in a salt it's usually smaller, and in an alloy it also counts how the atoms share the space.", "Our own script averages the atoms' charges, and gives any maximum of the density on a bond between two like atoms of a non-metal or metalloid to those atoms.", "Electrons between the atoms, as in an electride, count as an atom's unless the density has a maximum there."], "caution": "The crystal's structure or ground state is in some doubt; see the notes after the results.", "structure": {"cell": {"a": 10.074, "b": 5.714, "c": 14.263, "beta": 103.39}, "sites": [["Sc", "8f", 0.0534, 0.0705, 0.9086], ["Sc", "8f", 0.1122, 0.4116, 0.0867], ["Sc", "8f", 0.2215, 0.4145, 0.4123], ["Si", "4e", 0, 0.3324, 0.25], ["Si", "8f", 0.2065, 0.112, 0.2501], ["C", "4c", 0.25, 0.25, 0], ["C", "8f", 0.0815, 0.2441, 0.504]], "relaxed_in": "r²SCAN", "starting_structure": "a calculated one from the Open Quantum Materials Database"}, "values": {"mean_charges_e": {"Sc": 1.65, "Si": -1.12, "C": -2.19}, "mean_basin_volumes_Å3": {"Sc": 10.8, "Si": 27.4, "C": 17.5}}, "ground_state": {"method": "r²SCAN", "program": "our DFT code", "energy_above_hull_meV_per_atom": 86, "magnetic_order": "none"}, "notes_on_the_results": {"notes": ["The remaining notes are on the crystal's structure and ground state.", "The crystal's relaxation moved far from the starting structure."]}, "run_times": {"this_property": ["Our DFT code, r²SCAN single point with Bader charges (24 atoms, 243 k-points): 30 s on 16 vCPUs (Intel Xeon)."]}}